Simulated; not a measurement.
{"formula": "YbIn3", "space_group": "Pm-3m", "property": "relaxed structure and ground state", "method": {"name": "rev-vdW-DF2", "program": "VASP 6.6.1", "in_general": "The crystal is relaxed with density functional theory in VASP, a plane-wave PAW code, using rev-vdW-DF2, a nonlocal van der Waals functional, with spin. DFT starts from a learned potential's guess (PET-MAD or PET-OMat) where that lies near the starting structure, and from the starting structure too where the guess goes far. A few collinear magnetic orders are tried wherever a moment survives, and the relaxation keeps the starting symmetry unless such an order lowers it. All this is at 0 K, for perfectly ordered crystals, without zero-point energy, spin–orbit coupling or a Hubbard U. VASP gives the energies, forces and stresses, and our own optimiser moves the atoms and the cell, with the stress corrected for the finite cutoff."}, "notes": ["Yb's 4f electrons are in the valence. Functionals often place such levels poorly, and we haven't tested rev-vdW-DF2 on them."], "structure": {"cell": {"a": 4.613}, "sites": [["Yb", "1a", 0, 0, 0], ["In", "3c", 0, 0.5, 0.5]], "relaxed_in": "rev-vdW-DF2", "starting_structure": "a measured one from the Crystallography Open Database", "before_relaxation": {"space_group": "Pm-3m", "cell": {"a": 4.611}, "sites": [["Yb", "1a", 0, 0, 0], ["In", "3c", 0, 0.5, 0.5]]}}, "values": {"volume_Å3_per_atom": 24.55, "density_g_per_cm3": 8.75, "formation_energy_eV_per_atom": -0.387, "band_gap_eV": 0.0, "magnetic_order": "none"}, "measured": ["Measured at an unlisted temperature: a = 4.611 Å (Buschow et al., Journal of Chemical Physics 50, 137, 1969; COD 1537967). The relaxed volume is 0.1% larger."], "notes_on_the_results": {"notes": ["Relaxed YbIn₃: space group Pm-3m, 4 atoms in the primitive cell, 24.55 Å³ per atom, 8.75 g/cm³", "Neighbours: Yb has 12 In at 3.26 Å [cuboctahedron]. In has 4 Yb at 3.26 Å and 8 In at 3.26 Å [cuboctahedron].", "Formation energy: −0.387 eV per atom, from fcc Yb (space group Fm-3m) and tetragonal In (space group I4/mmm).", "Magnetism: no moments survive from a start with parallel spins.", "Band gap (rev-vdW-DF2): none, so it is a metal. The density of states at the Fermi level, averaged over about 0.1 eV, is 0.46 per eV per atom."]}, "run_times": {"this_calculation": ["VASP, rev-vdW-DF2 single point (4 atoms, 54 k-points, spin-polarised, light settings): 40 s on 16 vCPUs (Intel Xeon).", "The learned potential PET-OMat, finite-difference Hessian to precondition DFT's relaxation, 2 runs (4 atoms): 8 to 9 s each on 4 vCPUs (Intel Xeon).", "VASP, rev-vdW-DF2 relaxation, 2 runs (4 atoms): 2.5 min (256 k-points, 5 steps) and 6.9 min (1,024 k-points, 7 steps) on 16 vCPUs (AMD EPYC).", "VASP, rev-vdW-DF2 single point with band energies (4 atoms, 500 k-points, bands at 55 k-points): 99 s on 16 vCPUs (AMD EPYC).", "Together these used 3.1 vCPU-hours."]}}